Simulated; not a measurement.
{"formula": "NbRh6Ir2", "space_group": "C2/m", "property": "orbital make-up of the electronic states", "method": {"name": "r²SCAN, with Löwdin's projections of the states", "program": "our DFT code", "known_error": "In our tests on 61 crystals, our DFT code and VASP agreed within 0.05 eV on a centre and 1 point on a share nine times in ten, but another choice of orbitals often changes a share by 10 to 60% of itself, and typically moves a centre by 0.1 eV, or by 0.3 for an early metal's d and 0.7 for a metal's p."}, "notes": ["Our DFT code projects the states on free atoms' orbitals, made orthogonal by Löwdin's method, and our own script averages over energy, so counts and shares are approximate.", "A shell's centre is the mean energy of the middle 80% of its filled states, over all its element's atoms, and its marks are the means around their 10% and 90% points. Its count includes its share of the bonds, so a formally empty shell has one too.", "Energies are from the Fermi level, and states are counted down to −12 eV, or −17 for Nb 4d. A shell may have gaps between its marks, so its centre is a mean and needn't be a level. Weight in a distant band can pull a mark far out, and the centre too.", "Densities of states are of both spins, and are converged to about 5%, except beside narrow peaks and in dips. Those at the Fermi level are averaged over about 0.1 eV, so beside a steep edge they take in its tail.", "The rest of the states lies in shells that aren't named, such as most elements' outer s, or in no orbital, as between the atoms. Most metals' empty p shells aren't projected on, so their neighbours' counts and shares take in part of that weight.", "These states are calculated without spin–orbit coupling, which would split Ir 5d."], "values": {"filled_shells": {"Nb 4d": {"electrons_per_atom": 4.1, "centre_eV": -3.28, "lower_mark_eV": -5.9, "upper_mark_eV": -0.7}, "Rh 4d": {"electrons_per_atom": 8.2, "centre_eV": -3.06, "lower_mark_eV": -5.5, "upper_mark_eV": -0.7}, "Ir 5d": {"electrons_per_atom": 7.8, "centre_eV": -3.45, "lower_mark_eV": -5.7, "upper_mark_eV": -0.8}}, "states_at_the_fermi_level_per_eV_per_atom": 1.03, "mean_states_per_eV_per_atom_in_ranges_from_the_fermi_level": {"−1.5 to 0 eV": 1.18, "−0.3 to 0 eV": 1.08, "0 to 0.3 eV": 0.94, "0 to 1.5 eV": 0.86}, "shares_at_the_fermi_level_percent": {"Rh 4d": 65, "Ir 5d": 24, "Nb 4d": 5, "the rest": 6}, "states_at_the_fermi_level_per_eV_per_atom_of_its_element": {"Nb 4d": 0.49, "Rh 4d": 1.01, "Ir 5d": 1.1}}, "structure": {"cell": {"a": 8.608, "b": 3.843, "c": 8.153, "beta": 108.47}, "sites": [["Nb", "2a", 0, 0, 0], ["Rh", "4i", 0.0006, 0, 0.3293], ["Rh", "4i", 0.333, 0, 0.1118], ["Rh", "4i", 0.3362, 0, 0.4493], ["Ir", "4i", 0.3316, 0, 0.7743]], "relaxed_in": "r²SCAN", "starting_structure": "a calculated one from the Alexandria database"}, "ground_state": {"method": "r²SCAN", "program": "our DFT code", "energy_above_hull_meV_per_atom": 65, "magnetic_order": "none"}, "notes_on_the_results": {"notes": ["Within 1.5 eV of the Fermi level the density of states, per eV and atom and averaged over about 0.1 eV, is highest (1.41) at −1.35 eV. Within 1.5 eV of the Fermi level it is lowest (0.53) at +1.05 eV."]}, "run_times": {"this_property": ["Our DFT code, r²SCAN single point with density of states (9 atoms, 11×11×11 k-mesh, 20×20×20 k-mesh for the density of states): 80 s on 16 vCPUs (AMD EPYC)."]}}